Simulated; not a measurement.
{"formula": "Na2NiCrF7", "space_group": "Imma", "property": "relaxed structure and formation energy", "method": {"name": "r²SCAN+U (U = 2.4 eV on Ni and 1 eV on Cr)", "program": "dft", "known_error": "On oxides and halides with a U in our tests, it missed measured formation enthalpies by 0.03 eV per atom and volumes by 1% on average. Its competing phases and elements may have used any of our builds. Put on one zero, their energies agreed within 0.13 meV per atom in nine of ten, but about one magnetic run in fifty ended in another state."}, "notes": ["A learned potential took the relaxation's first steps, and DFT finished it. No distortion of lower symmetry was looked for, except any that an order of spins or orbitals brings, so the crystal may be unstable against one.", "The hull is built from a list of measured and predicted phases of these elements, in the same method. Most of those were relaxed by a learned potential and then loosely by DFT, which in a few left the potential's cell as it was.", "The energies of the metals with a U, and of O₂, F₂ and Cl₂, each have a shift that is fitted to measured formation enthalpies.", "In our tests on fluorides of Cr and Co, the method favoured the metal's higher valence by about 0.2 eV per metal atom, which bears on the energy above the hull.", "A label such as Na1 counts that element's sites, in the structure's order.", "The formation energy is relative to bcc Na, Ni's fitted energy, Cr's fitted energy and F₂'s fitted energy.", "Our list of phases has no other structure of this formula, so none was compared.", "In our tests on five chlorides and bromides, the gap in r²SCAN with a U was up to 1.5 eV too narrow. We have tested no fluoride, whose gap may be several eV too narrow.", "r²SCAN+U can choose the wrong magnetic order, or give one to a crystal that really has none."], "caution": "Some of these results are doubtful; see the notes after them.", "structure": {"cell": {"a": 7.161, "b": 10.209, "c": 7.404}, "sites": [["Na", "4a", 0, 0, 0], ["Na", "4c", 0.25, 0.25, 0.25], ["Ni", "4d", 0.25, 0.25, 0.75], ["Cr", "4b", 0, 0, 0.5], ["F", "4e", 0, 0.25, 0.8576], ["F", "8h", 0, 0.0899, 0.2708], ["F", "16j", 0.1989, 0.1156, 0.5615]], "relaxed_in": "r²SCAN+U (U = 2.4 eV on Ni and 1 eV on Cr)", "before_relaxation": {"source": "a measured one from the Crystallography Open Database", "space_group": "Imma", "cell": {"a": 7.183, "b": 10.224, "c": 7.414}, "sites": [["Na", "4a", 0, 0, 0], ["Na", "4c", 0.25, 0.25, 0.25], ["Ni", "4d", 0.25, 0.25, 0.75], ["Cr", "4b", 0, 0, 0.5], ["F", "4e", 0, 0.25, 0.856], ["F", "8h", 0, 0.088, 0.2735], ["F", "16j", 0.1957, 0.115, 0.5639]]}}, "values": {"formation_energy_eV_per_atom": -2.868, "energy_above_hull_meV_per_atom": 2, "band_gap_eV": 4.01, "gap_is_direct": false, "least_direct_gap_eV": 4.02, "density_g_per_cm3": 3.55, "volume_Å3_per_atom": 12.3, "magnetic_order": "ferrimagnetic", "kind_of_order_is_decided_in_this_method": false, "net_moment_μB_per_formula_unit": 1.0, "dimensions_of_bonding": 3, "is_polar": false, "nearest_neighbours_Å": {"Cr–F": 1.91, "Ni–F": 1.96, "Na–F": 2.21}, "neighbours": {"Na1": "8 F (2 at 2.21, 4 at 2.50 and 2 at 2.76 Å, the nearest two 180° apart) [NaF₈ hexagonal bipyramid]", "Na2": "8 F (4 at 2.43 and 4 at 2.71 Å)", "Ni": "6 F (2 at 1.96 and 4 at 1.99 Å) [NiF₆ octahedron, angles 83 to 97°]", "Cr": "6 F (4 at 1.91 and 2 at 1.93 Å) [CrF₆ octahedron, angles 83 to 97°]", "F1": "2 Ni at 1.96 Å (132° apart) and 2 Na at 2.76 Å", "F2": "1 Cr at 1.93 Å and 3 Na (1 at 2.21 and 2 at 2.43 Å)", "F3": "1 Cr at 1.91 Å, 1 Ni at 1.99 Å (Cr–F–Ni 137°) and 2 Na at 2.50 and 2.71 Å"}, "shortest_distances_of_other_pairs_Å": {"Na–Na": 3.58, "Na–Cr": 3.58, "Ni–Ni": 3.58, "Na–Ni": 3.63, "Ni–Cr": 3.63}, "lowest_mixture_of_other_formulas": [{"formula": "Na3CrF6", "space_group": "P2_1/c", "share_of_atoms": 0.455, "formation_energy_eV_per_atom": -3.083, "structure_is_from": "the Materials Project"}, {"formula": "NiF2", "space_group": "P4_2/mnm", "share_of_atoms": 0.273, "formation_energy_eV_per_atom": -2.309, "structure_is_from": "the Materials Project"}, {"formula": "NaCrF4", "space_group": "P2_1/c", "share_of_atoms": 0.273, "formation_energy_eV_per_atom": -3.074, "structure_is_from": "the Materials Project"}], "energy_above_that_mixture_meV_per_atom": 2}, "measured": ["Measured at an unlisted temperature: a = 7.183 Å, b = 10.224 Å and c = 7.414 Å (Laligant et al., Zeitschrift für anorganische und allgemeine Chemie, 1987; COD 1000237). The relaxed volume is 0.6% smaller. In the measured cell, the relaxed fractional coordinates put every atom within 0.03 Å of its measured place.", "Measured: volume 12.37 Å³/atom (diffraction)."], "notes_on_the_results": {"notes": ["Through its 8 F, Na1 shares edges with 4 Na, 4 Ni and 2 Cr, and corners with 2 Na and 2 Cr. Through its 8 F, Na2 shares edges with 6 Na, 2 Ni and 4 Cr. Through its 6 F, Ni shares edges with 6 Na, and corners with 2 Ni (Ni–F–Ni 132°) and 4 Cr. Through its 6 F, Cr shares edges with 6 Na, and corners with 2 Na and 4 Ni.", "The relaxed crystal is itself among the listed phases, one from the Materials Project, and the Materials Project or the COD lists a sample in its space group.", "The magnetic order is undecided, since the lowest states are too close to rank with confidence.", "Occupations of the d shells' natural orbitals, out of 1 for each spin, with U = 1 eV on Cr and 2.4 eV on Ni: Ni, majority 1.00 × 4, 0.99 and minority 1.00 × 3, 0.11, 0.10; Cr, majority 0.98, 0.97 × 2, 0.24 × 2 and minority 0.20 × 2, 0.09 × 2, 0.08.", "The band gap is indirect, from the zone-boundary point k = (0.5, 0, 0.5) to Γ. Both edges of the gap belong to the majority spin. The least direct gap within one spin lies at Γ. Here k is in the reciprocal axes of the conventional cell."]}, "run_times": {"relaxation_and_ground_state": ["The learned potential PET-OMat, first guess at the structure, which DFT may not use (22 atoms): 8 s on 4 vCPUs (Intel Xeon).", "r²SCAN+U single point, 5 runs (22 atoms): from 11 s (45 k-points, light settings) to 20 s (45 k-points, spin-polarised) on 4 vCPUs (AMD EPYC), summing to 85 s.", "r²SCAN+U single point, 13 runs (spin-polarised): from 8 s (22 atoms, 45 k-points, light settings) to 62 s (44 atoms, 96 k-points) on 16 vCPUs (AMD EPYC), summing to 4.6 min.", "r²SCAN+U relaxation, 2 runs (22 atoms, spin-polarised, 5 steps): 14 s (45 k-points) and 35 s (192 k-points) on 16 vCPUs (AMD EPYC).", "r²SCAN+U single point with band energies, 2 runs (22 atoms, 192 k-points, spin-polarised): 26 s (bands at 55 k-points) and 29 s (bands at 24 k-points) on 16 vCPUs (AMD EPYC).", "Together these used 1.8 vCPU-hours."]}}